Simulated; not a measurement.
{"material": "amorphous SiO₂/largely crystalline HfO₂ with an oxide layer of 75% Ta and 25% V", "family": "dipole layers between amorphous silica and largely crystalline hafnia", "design": {"dopant": "Ta", "codopant": "V", "share": 25}, "added_cations_1e14_per_cm2": {"Ta": 5.44, "V": 1.81}, "method": "Learned potentials made this structure. NEP89 quenched the two films, and PET-MAD relaxed them, and then, with every mass set to 25 u, melted the middle of the stack at 5000 K, held it at 3200 K for 4.5 ps, cooled it to 1400 K in 9 ps and then to 100 K, and relaxed it. r²SCAN at 500 eV (PAW, Γ point, dipole correction) then relaxed it for up to 12 steps, towards 0.12 eV/Å. Atoms tagged 0 stayed where the potentials put them, and those tagged 2 moved as one body. The undoped stacks' and crystalline oxides' values were calculated beforehand in the DFT code, with the same PAW files. A threshold shift is the vacuum step of a blank, which is the same stack with a layer of HfO₂, less this stack's.", "check_against_measurements": "This method missed its check: for six elements, differences between mean shifts were 0.32 V off, where 0.25 was allowed and predicting no change gives 0.44. That supports a large change's direction, and not its size. The other quantities are unchecked. No measured shift was compared for V.", "limits": "There is no silicon channel, gate metal or fixed charge, and the layer was put at the interface by hand. The potentials have no explicit long-range electrostatics. PET-MAD's energies favour large dipoles more than r²SCAN's do, so it probably exaggerates differences between layers. The slab's free faces can set its gap. The melt's height is fixed by an assumed volume for each oxide, which the added thickness mostly repeats.", "note": "This is one small glass. Its step scatters from glass to glass by 0.6 to 1.2 V, depending on the layer, so only the mean of many is a prediction. A state's shares are as the DFT code divides it among the atoms, and another division would give other shares.", "zero_of_the_shifts": "The blank only adds HfO₂ to HfO₂, which should shift nothing, yet its vacuum step lies 0.26 ± 0.05 V from that of the stack with no layer, for an unknown cause. So the zero of these shifts is unsure by about that much, and those from the blank were mostly more negative than the measured ones. This layer's mean shift is negative from the blank and positive from the stack with no layer, so the calculation doesn't show which way it moves a threshold.", "threshold_shift_of_all_cells_V": {"mean": -0.199, "standard_error": 0.051, "cells": 126, "mean_from_the_stack_with_no_layer": 0.058}, "r2SCAN": {"vacuum_step_hafnia_less_silica_eV": -1.452, "slab_gap_eV": 2.523, "highest_filled_state_shares": {"O": 0.95, "Si": 0.0, "Hf": 0.05, "Ta": 0.0, "V": 0.0}, "lowest_empty_state_shares": {"O": 0.27, "Si": 0.01, "Hf": 0.02, "Ta": 0.03, "V": 0.67}, "threshold_shift_V": -0.208, "largest_force_left_eV_per_angstrom": 0.072, "dopants": {"Ta": {"effective_coordination_number": 4.81, "oxygen_bond_angstrom": 1.913, "share_of_its_oxygens_on_Si": 0.23, "share_of_its_oxygens_on_Hf": 0.58}, "V": {"effective_coordination_number": 3.78, "oxygen_bond_angstrom": 1.705, "share_of_its_oxygens_on_Si": 0.38, "share_of_its_oxygens_on_Hf": 0.25}}, "Si_O_Si_bridges": 43, "oxygens_on_one_Si": 10, "O_O_bonds": 0}, "structure_from_the_learned_potentials": {"cell_angstrom": [10.5, 10.5, 30.0], "elements": "O O O O O O Si O O O O Si O Si O O O O O O Si Si O O O Si O O Si Si O O Si O O O Si Si O O O Si O Si O Si O O O O O Si Si Si O O Si Si O Si O Si O Si O O O Si O O O Si O Hf Hf O O Hf O Hf Hf O O Hf O O Hf O O O O O Hf Hf Hf O O O O O O Hf O Hf O O O Hf O Hf O Hf Hf Hf O O Hf O O O O O O Hf O O O O O O O O Hf O O O Hf Hf O O Hf Hf O O Ta O O O Ta Ta O O O O O O O O O V O V O Ta O O O Ta O Ta O O", "tags": "0111001010010010101010111001010000101100101101000110011100100100110111011222112211222222211111112221222212221112211111212111122211211221212221111111111111111111111111111111", "positions_angstrom": [[5.513, 0.102, 5.621], [9.838, 0.524, 9.905], [0.157, 5.883, 12.536], [6.54, 7.237, 10.255], [1.048, 9.253, 6.385], [4.401, 6.578, 8.51], [4.353, 3.645, 9.75], [0.268, 1.223, 5.58], [5.673, 1.321, 12.853], [9.171, 1.807, 7.566], [7.974, 6.078, 5.452], [5.59, 2.775, 13.657], [6.774, 4.021, 6.43], [9.333, 6.546, 8.194], [8.276, 1.239, 11.715], [2.059, 8.61, 8.699], [8.51, 9.059, 10.968], [5.366, 3.629, 8.512], [9.184, 6.757, 9.788], [2.837, 3.448, 9.072], [5.194, 7.64, 9.452], [8.251, 4.642, 6.231], [4.264, 3.482, 13.049], [6.599, 2.276, 17.763], [0.363, 8.116, 13.844], [6.03, 10.327, 8.636], [4.247, 4.987, 6.468], [6.242, 0.247, 10.202], [10.263, 1.562, 8.719], [2.402, 8.228, 10.224], [8.074, 7.434, 7.639], [4.642, 2.486, 6.213], [9.298, 1.867, 5.946], [9.106, 3.44, 5.509], [10.158, 10.36, 12.689], [2.879, 0.58, 6.12], [5.257, 1.013, 11.286], [1.521, 5.713, 11.742], [4.71, 0.629, 8.095], [7.489, 8.835, 5.525], [2.138, 0.38, 13.257], [4.408, 0.924, 6.505], [1.669, 6.835, 10.585], [2.407, 0.311, 11.665], [7.22, 0.104, 7.582], [4.221, 4.998, 12.461], [5.75, 8.758, 8.398], [9.016, 5.047, 7.62], [2.831, 7.26, 6.564], [1.904, 1.639, 10.891], [1.764, 9.421, 11.112], [1.318, 0.357, 6.501], [1.547, 7.996, 7.291], [1.639, 3.043, 10.121], [2.837, 5.798, 12.682], [1.523, 4.209, 11.192], [7.268, 7.373, 6.206], [4.265, 6.544, 6.888], [3.97, 0.084, 11.412], [5.257, 3.793, 6.899], [1.049, 0.831, 8.038], [4.811, 6.252, 14.952], [5.643, 7.14, 6.245], [7.098, 10.354, 5.97], [4.822, 2.391, 10.621], [4.015, 8.111, 10.459], [0.276, 7.023, 7.574], [9.255, 10.473, 11.32], [4.475, 4.889, 10.835], [0.236, 2.967, 9.336], [8.124, 0.929, 5.308], [8.072, 7.498, 10.738], [2.251, 1.854, 20.687], [0.398, 1.856, 24.261], [0.399, 7.11, 24.259], [5.651, 3.009, 24.683], [8.978, 7.917, 17.501], [4.151, 1.352, 20.681], [9.152, 8.26, 24.684], [9.15, 9.696, 23.155], [0.561, 0.835, 20.356], [9.063, 9.958, 21.102], [2.144, 8.258, 24.685], [7.398, 7.112, 24.264], [7.398, 0.606, 22.675], [3.898, 0.606, 22.672], [2.149, 4.445, 23.162], [5.649, 8.26, 24.692], [9.149, 5.818, 24.633], [1.123, 5.255, 18.532], [1.354, 0.624, 15.881], [7.999, 4.052, 16.104], [2.783, 1.115, 17.37], [2.505, 4.826, 17.098], [8.772, 8.694, 19.499], [7.134, 7.355, 19.558], [7.402, 3.332, 22.868], [3.899, 5.858, 22.677], [0.402, 5.849, 22.68], [4.854, 7.906, 14.786], [0.4, 3.323, 22.87], [3.898, 7.108, 24.264], [5.646, 0.568, 24.629], [2.148, 9.693, 23.154], [4.108, 5.294, 18.461], [0.399, 8.573, 22.861], [2.151, 5.816, 24.634], [5.65, 4.449, 23.158], [4.406, 1.143, 18.666], [5.665, 6.857, 18.117], [7.988, 0.176, 16.895], [5.648, 9.697, 23.16], [9.152, 4.447, 23.161], [6.086, 0.33, 17.753], [5.858, 5.849, 16.18], [9.683, 7.187, 20.283], [0.536, 5.71, 20.358], [7.936, 1.186, 14.422], [2.147, 3.005, 24.69], [5.654, 4.909, 21.017], [3.899, 3.331, 22.873], [1.116, 1.434, 18.395], [2.178, 4.602, 21.061], [3.781, 5.646, 20.451], [9.836, 9.804, 15.565], [9.148, 0.566, 24.628], [3.9, 8.58, 22.875], [0.398, 0.599, 22.676], [5.267, 5.765, 13.46], [4.594, 9.87, 20.632], [7.398, 5.859, 22.68], [10.122, 10.05, 18.808], [10.151, 0.682, 17.113], [9.149, 3.008, 24.688], [5.647, 5.818, 24.632], [3.901, 7.717, 17.233], [7.399, 1.862, 24.257], [7.475, 5.592, 20.445], [7.398, 8.58, 22.873], [2.147, 0.563, 24.626], [3.898, 1.858, 24.258], [7.722, 1.164, 20.713], [1.892, 9.714, 21.042], [2.201, 7.093, 20.365], [8.134, 8.855, 16.21], [9.792, 2.534, 16.679], [3.421, 5.692, 15.501], [9.81, 2.956, 13.708], [3.136, 8.792, 19.935], [9.874, 3.861, 15.379], [6.798, 5.055, 18.478], [9.429, 1.996, 20.335], [9.274, 5.664, 14.886], [7.123, 10.284, 19.382], [5.975, 2.107, 20.839], [2.353, 8.882, 15.223], [8.158, 6.779, 12.173], [2.635, 9.642, 18.414], [3.13, 2.998, 17.02], [8.289, 2.144, 13.214], [4.619, 7.432, 19.805], [3.871, 8.773, 15.932], [1.043, 4.449, 15.722], [0.834, 9.897, 14.276], [5.573, 2.986, 15.274], [6.38, 8.662, 17.13], [8.096, 8.068, 14.524], [6.418, 3.877, 16.844], [4.415, 10.415, 16.371], [9.417, 6.912, 13.573], [7.047, 3.402, 13.159], [9.186, 4.7, 20.939]]}, "structure_after_r2SCAN": {"cell_angstrom": [10.5, 10.5, 30.0], "elements": "O O O O O O Si O O O O Si O Si O O O O O O Si Si O O O Si O O Si Si O O Si O O O Si Si O O O Si O Si O Si O O O O O Si Si Si O O Si Si O Si O Si O Si O O O Si O O O Si O Hf Hf O O Hf O Hf Hf O O Hf O O Hf O O O O O Hf Hf Hf O O O O O O Hf O Hf O O O Hf O Hf O Hf Hf Hf O O Hf O O O O O O Hf O O O O O O O O Hf O O O Hf Hf O O Hf Hf O O Ta O O O Ta Ta O O O O O O O O O V O V O Ta O O O Ta O Ta O O", "tags": "0111001010010010101010111001010000101100101101000110011100100100110111011222112211222222211111112221222212221112211111212111122211211221212221111111111111111111111111111111", "positions_angstrom": [[5.513, 0.102, 5.621], [9.798, 0.504, 9.864], [0.146, 5.878, 12.576], [6.523, 7.245, 10.265], [1.048, 9.253, 6.385], [4.401, 6.578, 8.51], [4.349, 3.634, 9.738], [0.268, 1.223, 5.58], [5.556, 1.288, 12.849], [9.171, 1.807, 7.566], [7.974, 6.078, 5.452], [5.48, 2.758, 13.614], [6.774, 4.021, 6.43], [9.333, 6.546, 8.194], [8.182, 1.269, 11.622], [2.059, 8.61, 8.699], [8.498, 9.046, 11.009], [5.366, 3.629, 8.512], [9.172, 6.763, 9.783], [2.837, 3.448, 9.072], [5.18, 7.646, 9.455], [8.251, 4.642, 6.231], [4.173, 3.502, 13.012], [6.544, 2.388, 17.713], [0.29, 8.229, 13.707], [6.03, 10.327, 8.636], [4.247, 4.987, 6.468], [6.228, 0.227, 10.204], [10.263, 1.562, 8.719], [2.372, 8.205, 10.224], [8.074, 7.434, 7.639], [4.642, 2.486, 6.213], [9.298, 1.867, 5.946], [9.106, 3.44, 5.509], [10.105, 10.516, 12.635], [2.879, 0.58, 6.12], [5.217, 0.99, 11.262], [1.481, 5.709, 11.732], [4.71, 0.629, 8.095], [7.489, 8.835, 5.525], [2.137, 0.41, 13.203], [4.408, 0.924, 6.505], [1.612, 6.818, 10.557], [2.378, 0.3, 11.613], [7.22, 0.104, 7.582], [4.188, 5.01, 12.408], [5.75, 8.758, 8.398], [9.016, 5.047, 7.62], [2.831, 7.26, 6.564], [1.87, 1.625, 10.845], [1.722, 9.398, 11.109], [1.318, 0.357, 6.501], [1.547, 7.996, 7.291], [1.63, 3.046, 10.11], [2.82, 5.829, 12.625], [1.493, 4.2, 11.192], [7.268, 7.373, 6.206], [4.265, 6.544, 6.888], [3.93, 0.059, 11.318], [5.257, 3.793, 6.899], [1.049, 0.831, 8.038], [4.739, 6.331, 14.831], [5.643, 7.14, 6.245], [7.098, 10.354, 5.97], [4.816, 2.384, 10.613], [3.986, 8.084, 10.462], [0.276, 7.023, 7.574], [9.186, 10.508, 11.279], [4.472, 4.888, 10.798], [0.222, 2.971, 9.331], [8.124, 0.929, 5.308], [8.056, 7.481, 10.746], [2.128, 1.919, 20.535], [0.282, 1.893, 24.085], [0.283, 7.148, 24.083], [5.535, 3.046, 24.506], [8.81, 7.995, 17.341], [4.024, 1.402, 20.529], [9.036, 8.298, 24.508], [9.034, 9.733, 22.979], [0.449, 0.89, 20.199], [8.93, 9.993, 20.931], [2.028, 8.296, 24.509], [7.282, 7.15, 24.088], [7.282, 0.644, 22.498], [3.782, 0.644, 22.496], [2.033, 4.482, 22.986], [5.533, 8.298, 24.515], [9.033, 5.856, 24.456], [1.0, 5.317, 18.347], [1.22, 0.773, 15.734], [7.846, 4.11, 15.871], [2.666, 1.208, 17.224], [2.422, 4.895, 16.953], [8.629, 8.757, 19.332], [6.965, 7.488, 19.407], [7.286, 3.37, 22.691], [3.783, 5.895, 22.501], [0.286, 5.887, 22.503], [4.744, 7.98, 14.635], [0.284, 3.361, 22.694], [3.782, 7.146, 24.087], [5.53, 0.606, 24.453], [2.032, 9.731, 22.978], [4.036, 5.363, 18.299], [0.283, 8.611, 22.685], [2.035, 5.854, 24.457], [5.534, 4.487, 22.982], [4.293, 1.226, 18.513], [5.566, 6.95, 17.971], [7.871, 0.289, 16.745], [5.532, 9.734, 22.984], [9.036, 4.484, 22.985], [5.971, 0.448, 17.592], [5.784, 5.946, 16.054], [9.42, 7.143, 20.105], [0.419, 5.74, 20.178], [7.872, 1.191, 14.304], [2.031, 3.043, 24.514], [5.566, 5.022, 20.836], [3.783, 3.369, 22.697], [1.001, 1.517, 18.249], [2.067, 4.667, 20.879], [3.686, 5.716, 20.293], [9.755, 9.861, 15.486], [9.032, 0.603, 24.452], [3.784, 8.618, 22.698], [0.282, 0.637, 22.5], [5.242, 5.787, 13.379], [4.446, 9.918, 20.438], [7.282, 5.896, 22.504], [10.0, 10.105, 18.642], [10.02, 0.793, 16.987], [9.033, 3.046, 24.511], [5.531, 5.856, 24.456], [3.798, 7.824, 17.11], [7.283, 1.9, 24.081], [7.431, 5.719, 20.282], [7.282, 8.618, 22.697], [2.031, 0.601, 24.45], [3.782, 1.896, 24.082], [7.59, 1.218, 20.544], [1.764, 9.766, 20.871], [2.041, 7.154, 20.182], [8.006, 8.964, 16.052], [9.661, 2.666, 16.607], [3.348, 5.781, 15.384], [9.687, 3.058, 13.613], [2.99, 8.845, 19.742], [9.803, 3.955, 15.279], [6.748, 5.17, 18.322], [9.304, 2.032, 20.168], [9.323, 5.837, 14.997], [6.996, 10.349, 19.209], [5.839, 2.155, 20.711], [2.244, 8.974, 15.169], [8.152, 6.711, 12.152], [2.498, 9.732, 18.24], [3.074, 3.083, 16.925], [8.206, 2.185, 13.121], [4.473, 7.493, 19.647], [3.795, 8.869, 15.799], [1.031, 4.404, 15.545], [0.757, 10.001, 14.192], [5.464, 2.966, 15.225], [6.236, 8.785, 16.95], [8.033, 8.163, 14.373], [6.324, 3.955, 16.737], [4.307, 10.53, 16.203], [9.396, 6.963, 13.556], [6.919, 3.39, 13.075], [9.082, 4.714, 20.777]]}, "run_times": ["melt and quench of 2 cells with the learned potential PET-MAD, 64 runs (172 atoms): 2,149 to 5,078 s each on 4 vCPUs (AMD EPYC, Intel Xeon).", "r²SCAN relaxation, 128 runs (172 atoms): 144 to 738 s each on 16 vCPUs (AMD EPYC, Intel Xeon).", "HSE06 single point, 4 runs (172 atoms): 580 to 1,245 s each on 16 vCPUs (AMD EPYC, Intel Xeon)."]}